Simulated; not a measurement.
{"formula": "BiMg2HfO6", "space_group": "R3", "property": "magnetic ground state among collinear orders", "method": {"name": "r²SCAN", "program": "dft", "known_error": "On insulators without a U in our tests, it told rightly whether a magnet has a net moment or is an antiferromagnet in 124 of 135, missed measured ordered moments by 0.4 μB on average, and gave an order to 9 of 22 that really have none. Its competing phases and elements may have used any of our builds. Put on one zero, their energies agreed within 0.13 meV per atom in nine of ten, but about one magnetic run in fifty ended in another state."}, "notes": ["The moments are spins alone, and a site's is that within a sphere whose radius is about 0.4 of its atom's shortest bond.", "A label such as O1 counts that element's sites, in the structure's order.", "The values with spin–orbit coupling rest on a further run, with no atom moved and the spins started along c. All the others leave it out."], "caution": "Some of these results are doubtful; see the notes after them.", "structure": {"cell": {"a": 5.375, "c": 14.338}, "sites": [["Bi", "3a", 0, 0, 0], ["Mg", "3a", 0, 0, 0.2128], ["Mg", "3a", 0, 0, 0.7166], ["Hf", "3a", 0, 0, 0.5047], ["O", "9b", -0.0009, 0.6914, 0.1132], ["O", "9b", 0.0615, 0.365, 0.2766]], "relaxed_in": "r²SCAN", "starting_structure": "a calculated one from the Alexandria database"}, "values": {"magnetic_order": "ferromagnetic", "kind_of_order_is_decided_in_this_method": false, "net_moment_μB_per_formula_unit": 1.0, "magnetisation_T": 0.097, "site_moments_μB": {"Bi": 0.11, "O1": 0.07, "O2": 0.19}, "with_spin_orbit": {"sizes_of_spin_moments_μB": {"O": {"from": 0.07, "to": 0.19}}, "net_spin_moment_μB_per_formula_unit": 1.0}, "without_it_on_the_same_k_points": {"sizes_of_spin_moments_μB": {"O": {"from": 0.07, "to": 0.19}}, "net_spin_moment_μB_per_formula_unit": 1.0}, "list_of_orders": [{"order": "parallel spins", "energy_meV_per_magnetic_atom": 0}, {"order": "spins opposed in none of the O2–O2 pairs at 2.68 Å and all at 4.80 Å", "energy_meV_per_magnetic_atom": 0.3}, {"order": "spins opposed in 2/3 of the O2–O2 pairs at 2.68 Å and 1/3 at 4.80 Å", "energy_meV_per_magnetic_atom": 0.3}, {"order": "spins opposed in 2/3 of the O2–O2 pairs at 2.68 Å and 2/3 at 4.80 Å", "energy_meV_per_magnetic_atom": 2.2}]}, "ground_state": {"method": "r²SCAN", "program": "dft", "energy_above_hull_meV_per_atom": 77}, "notes_on_the_results": {"notes": ["By their coarse meshes of k-points, the list's energies can be several meV off.", "The magnetic order is undecided, since the lowest states are too close to rank with confidence. One of them has opposed spins and no net moment, and the values are for another.", "This is the lowest state found from ten collinear starts. The list's distances and energies, per magnetic atom, are from rougher runs with fewer k-points, on the structure relaxed from parallel spins. With the full k-points, and relaxed only where that promised a gain, the best other state lies 0.3 meV per magnetic atom higher. The gap depends on the order: in r²SCAN and on the same k-points, another state, with opposed spins and no net moment, has a gap that is 0.28 eV wider. The list leaves out the state without moments, which lies at +27. The atoms that count as magnetic here are all of the Bi and half of the O.", "In r²SCAN, a gap as narrow as this crystal's is often half the real one, or less.", "By the formula's charges, its Bi has a partly filled s shell, so in the real crystal those ions may split into two valences, and have no moments. In our tests the lowest forms of BaBiO₃, SrBiO₃ and BiO₂ had two Bi sites and no moments."]}}